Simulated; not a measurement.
{"material": "amorphous Si₆₉Al₃₁ oxynitride with 46% N", "family": "silicate glasses and oxynitrides", "design": {"base": "Si", "second": "Al", "second_percent": 31, "third": null, "third_percent": 0, "fourth": null, "fourth_percent": 0, "nitrogen": 46}, "nominal_atomic_percent": {"Al": 12.4, "N": 27.6, "O": 32.4, "Si": 27.6}, "method": "One cell of this glass, which learned potentials quenched from the melt and DFT then relaxed. One cell's values scatter about the glass's. Springs kept the hot anions from pairing. So fast a quench leaves more disorder than a real glass has, and the composition may really crystallise or unmix. VASP then calculated the cells in r²SCAN+rVV10 at one k-point, without spin. A cell counts as relaxed if no force is over 0.15 eV/Å. A learned potential proposes how the ions follow a strain or a field, and directions in which it slides are pinned. That can leave one cell's modulus a fifth too high. The moduli are Voigt's averages, an upper bound. Neighbours are counted within 1.32 times the cation's usual distance to its three nearest anions, and their means are over the cations. The mean bond length averages each kind of bond's median. The formation energy is from the elements' crystals and molecules, whose runs had their own cutoff and k-meshes, with no correction. The electrons' responses are plain r²SCAN's. The spectrum is of independent electrons on a finer mesh, with the empty bands raised by HSE06's shift. Tauc's line is fitted where α is 30,000 to 200,000 per cm, and no gap is given where it ends well below the cells' lowest transitions. The index is at 633 nm, from ε∞ in a finite field, with that spectrum's dispersion.", "check_against_measurements": {"summary": "Against measurements on dense films and bulk glasses of oxides and oxynitrides, this method's mean error, and its root-mean-square error in a change, were: density 1% low and 5% (45 cases); Young's modulus 18% low and 21% (29 cases); index 1% high and 3% (34 cases); dielectric constant κ 3% low and 37% (76 cases); Tauc gap 13% low and 23% (31 cases, and 1 with no value). Over amorphous materials of all sorts, they were 1% high and 2% for 50 bond lengths, and 1% high and 13% for 53 coordination numbers. No formation energy or thermal conductivity was compared.", "properties": {"density": {"bar": "met", "least_change_taken_as_resolved": "12%"}, "Young's modulus": {"bar": "missed, with an error in a change of 21% (23% among films), against a bar of 11% and 64% for predicting no change", "least_change_taken_as_resolved": "26%"}, "refractive index": {"bar": "missed, with an error in a change of 4.1% among films, against a bar of 3.5% and 19% for predicting no change", "least_change_taken_as_resolved": "7%"}, "dielectric constant κ": {"bar": "missed, with an error in a change of 37% (45% among films), against a bar of 15% and 90% for predicting no change", "least_change_taken_as_resolved": "45%"}, "Tauc gap": {"bar": "missed, with an error in a change of 23%, against a bar of 9% and 39% for predicting no change", "least_change_taken_as_resolved": "26%"}, "mean bond length": {"bar": "missed, with an error in a change of 2.7% among films, against a bar of 2% and 22% for predicting no change", "least_change_taken_as_resolved": "4%"}, "mean coordination number": {"bar": "missed, with an error in a change of 13% (15% among films), against a bar of 10% and 69% for predicting no change", "least_change_taken_as_resolved": "17%"}}}, "atoms_in_the_cell": {"Al": 12, "N": 26, "O": 31, "Si": 26}, "density_g_per_cm3": 3.006, "youngs_modulus_gpa": 180.091, "mean_coordination": 4.184, "mean_bond_length_angstrom": 1.746, "formation_energy_ev_per_atom": -2.09, "static_dielectric_constant": 8.458, "refractive_index": 1.817, "tauc_gap_ev": 5.144, "bulk_modulus_gpa": 132.202, "shear_modulus_gpa": 70.737, "electronic_dielectric_constant": 3.236, "hse06_gap_between_levels_at_gamma_ev": 4.636, "failures": [], "structure_from_the_learned_potential": {"cubic_cell_side_angstrom": 10.227, "positions_angstrom": {"Al": [[1.953, 4.795, 9.249], [2.442, 8.225, 2.485], [2.717, 1.646, 6.385], [4.526, 1.466, 0.777], [5.632, 1.38, 5.1], [3.727, 4.906, 0.943], [0.53, 6.677, 7.698], [8.783, 8.865, 4.58], [6.882, 10.067, 9.515], [7.627, 2.561, 7.678], [7.692, 3.964, 4.078], [0.977, 0.17, 3.39]], "N": [[8.831, 3.889, 7.111], [4.709, 7.614, 6.413], [6.762, 8.625, 8.313], [9.26, 8.44, 1.325], [10.12, 10.138, 4.888], [9.986, 7.347, 3.978], [9.946, 9.956, 9.408], [4.367, 8.082, 9.313], [3.816, 1.448, 4.95], [0.992, 2.428, 5.691], [1.13, 1.925, 2.769], [9.781, 5.721, 1.57], [1.547, 8.464, 9.595], [7.84, 1.562, 9.386], [0.845, 4.611, 3.764], [5.865, 2.756, 0.955], [1.824, 4.148, 0.975], [7.574, 7.402, 2.695], [1.651, 0.286, 7.2], [8.998, 2.678, 4.108], [6.435, 9.181, 0.84], [6.763, 4.758, 2.736], [8.016, 10.082, 3.212], [2.403, 6.486, 7.931], [9.57, 1.579, 7.5], [6.472, 2.391, 3.787]], "O": [[8.279, 4.053, 10.179], [4.199, 4.103, 2.432], [4.265, 4.966, 6.801], [4.401, 0.766, 2.37], [7.773, 5.332, 5.124], [0.11, 5.784, 6.131], [3.803, 2.258, 7.608], [0.159, 5.649, 9.176], [6.02, 5.966, 8.444], [3.939, 4.462, 9.396], [6.13, 3.416, 8.193], [2.393, 6.454, 5.269], [5.318, 0.842, 9.408], [8.059, 6.636, 9.893], [7.271, 8.353, 5.379], [1.914, 6.557, 2.669], [2.583, 9.475, 3.809], [1.326, 3.659, 8.038], [3.867, 8.51, 1.639], [5.325, 6.989, 3.906], [5.259, 9.646, 4.461], [8.376, 6.596, 7.395], [1.247, 9.451, 1.833], [5.375, 6.529, 1.254], [0.183, 8.304, 7.285], [4.601, 10.012, 7.307], [6.364, 1.474, 6.763], [2.841, 1.746, 0.453], [2.729, 6.275, 0.275], [8.295, 2.025, 1.673], [0.277, 2.175, 0.031]], "Si": [[0.918, 9.386, 8.239], [2.821, 7.401, 9.346], [8.699, 5.382, 6.391], [0.343, 9.056, 0.487], [1.087, 5.19, 2.143], [0.131, 3.123, 7.116], [1.537, 2.412, 1.12], [5.079, 8.112, 0.688], [8.026, 1.558, 3.209], [0.9, 6.164, 4.598], [7.27, 7.008, 8.523], [9.242, 7.098, 2.441], [7.701, 8.964, 1.947], [6.264, 6.355, 2.698], [0.472, 2.937, 4.028], [7.477, 2.698, 0.45], [9.571, 1.322, 9.238], [9.111, 5.451, 0.02], [3.458, 6.379, 6.52], [5.689, 3.463, 2.5], [3.913, 0.234, 3.79], [5.088, 4.638, 8.192], [0.321, 0.786, 6.223], [5.006, 1.269, 7.847], [5.716, 8.109, 5.044], [5.109, 8.548, 7.821]]}}, "structure_relaxed_by_dft": {"cubic_cell_side_angstrom": 10.188, "positions_angstrom": {"Al": [[1.957, 4.784, 9.24], [2.438, 8.197, 2.486], [2.723, 1.65, 6.362], [4.497, 1.459, 0.755], [5.627, 1.314, 5.068], [3.784, 4.945, 0.947], [0.497, 6.644, 7.667], [8.753, 8.83, 4.586], [6.855, 10.027, 9.473], [7.636, 2.515, 7.615], [7.624, 3.931, 4.101], [0.964, 0.166, 3.379]], "N": [[8.799, 3.881, 7.108], [4.67, 7.616, 6.39], [6.742, 8.596, 8.272], [9.224, 8.405, 1.325], [10.079, 10.107, 4.872], [9.931, 7.313, 3.985], [9.907, 9.917, 9.374], [4.362, 8.047, 9.262], [3.81, 1.454, 4.931], [0.999, 2.424, 5.672], [1.126, 1.916, 2.757], [9.738, 5.688, 1.574], [1.557, 8.445, 9.571], [7.8, 1.55, 9.345], [0.858, 4.591, 3.748], [5.822, 2.756, 0.941], [1.827, 4.128, 0.965], [7.528, 7.355, 2.673], [1.657, 0.3, 7.181], [8.959, 2.676, 4.099], [6.409, 9.136, 0.832], [6.728, 4.725, 2.74], [7.983, 10.037, 3.216], [2.387, 6.456, 7.899], [9.525, 1.577, 7.471], [6.438, 2.368, 3.77]], "O": [[8.235, 4.039, 10.134], [4.166, 4.093, 2.437], [4.256, 4.945, 6.744], [4.373, 0.77, 2.348], [7.694, 5.307, 5.141], [0.12, 5.734, 6.103], [3.781, 2.296, 7.579], [0.158, 5.637, 9.154], [6.057, 5.881, 8.354], [3.955, 4.464, 9.364], [6.054, 3.295, 8.139], [2.395, 6.44, 5.235], [5.298, 0.848, 9.379], [8.011, 6.62, 9.868], [7.235, 8.311, 5.371], [1.897, 6.544, 2.656], [2.565, 9.433, 3.811], [1.335, 3.658, 8.021], [3.857, 8.473, 1.635], [5.27, 6.964, 3.885], [5.244, 9.62, 4.431], [8.409, 6.593, 7.384], [1.241, 9.414, 1.832], [5.314, 6.463, 1.242], [0.202, 8.28, 7.25], [4.621, 10.044, 7.274], [6.398, 1.448, 6.696], [2.813, 1.711, 0.423], [2.717, 6.25, 0.275], [8.254, 1.997, 1.66], [0.258, 2.181, 0.038]], "Si": [[0.931, 9.357, 8.212], [2.813, 7.373, 9.305], [8.663, 5.364, 6.375], [0.341, 9.021, 0.486], [1.094, 5.164, 2.128], [0.145, 3.126, 7.097], [1.533, 2.402, 1.112], [5.058, 8.077, 0.674], [7.995, 1.551, 3.205], [0.9, 6.138, 4.578], [7.253, 6.986, 8.481], [9.199, 7.062, 2.444], [7.664, 8.924, 1.951], [6.221, 6.309, 2.697], [0.466, 2.929, 4.015], [7.434, 2.686, 0.445], [9.527, 1.317, 9.209], [9.066, 5.436, 0.029], [3.441, 6.364, 6.494], [5.653, 3.432, 2.5], [3.878, 0.252, 3.77], [5.067, 4.589, 8.136], [0.326, 0.789, 6.202], [5.038, 1.368, 7.826], [5.679, 8.079, 5.022], [5.089, 8.566, 7.777]]}}, "run_times": ["melt and quench on the learned potential PET-MAD-S 1.6 (with VASP's single points, to correct its pressure), 6 runs (95 to 100 atoms): 6,469 to 11,096 s each on 4 vCPUs (AMD EPYC).", "r²SCAN+rVV10 relaxation in VASP, 6 runs (95 to 100 atoms): 175 to 578 s each on 16 vCPUs (AMD EPYC, Intel Xeon).", "r²SCAN response to a field in VASP, 4 runs (95 to 100 atoms): 442 to 1,307 s each on 16 vCPUs (AMD EPYC, Intel Xeon).", "r²SCAN+rVV10 force constants in VASP, 4 runs (95 to 100 atoms): 322 to 520 s each on 16 vCPUs (AMD EPYC, Intel Xeon).", "r²SCAN+rVV10 elastic constants in VASP, 6 runs (95 to 100 atoms): 494 to 1,291 s each on 16 vCPUs (AMD EPYC, Intel Xeon).", "HSE06 levels in VASP, 4 runs (95 to 100 atoms): 109 to 164 s each on 16 vCPUs (AMD EPYC).", "r²SCAN optical spectrum in VASP, 4 runs (95 to 100 atoms): 273 to 603 s each on 16 vCPUs (AMD EPYC, Intel Xeon)."]}